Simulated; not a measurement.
{"material": "amorphous TiO₂ on SiGe₃", "family": "amorphous insulators on silicon, germanium and other cubic channels", "design": {"channel": "SiGe3", "host": "Ti", "guest": null, "share": 0.3, "nitrogen": 0}, "what": "one periodic stack of amorphous TiO₂ and SiGe₃(001), with two interfaces", "formula": "Ti41Ge64O98Si24", "method": "A stack is periodic, with two abrupt interfaces on SiGe₃(001), and has no native oxide, interlayer, hydrogen or fixed charge. The insulator has just enough extra anions to take the electrons of the faces' cut bonds. The channel is an unstrained, ordered cell of eight atoms, and not a random alloy. The insulator was melted and quenched between the faces by the learned potential PET-MAD, with every mass set to 25 u, under restraints that keep the channel whole, its back bonds free of anions, the anions apart and the film unpolarised. Then r²SCAN relaxed it for up to about eight steps at one k-point, with the channel's inner planes held, and lined up the two sides by the potentials at their atoms. The insulator's edges are medians over 6 cells of the glass alone, which PET-MAD quenched and r²SCAN relaxed. They are from PBE0 with 1/ε∞ of exact exchange, in one snapshot of PET-MAD's zero-point and 300 K vibrations. The channel's edges are HSE06's at r²SCAN's lattice, with the valence edge raised as spin–orbit coupling raises r²SCAN's. The code is our DFT code, but for the channel's lattice and spin–orbit shift and the glass's ε∞, which are VASP's.", "check_against_measurements": {"summary": "This method failed its check, against internal photoemission from one group on 12 channels and photoemission from seven groups on silicon. Between channels, a change in the insulator's conduction edge over the channel's valence edge was 0.68 eV off (root mean square), where 0.5 was allowed and predicting no change gives 0.70. A change of insulator was 0.69 eV off for electrons, against 0.64, and 0.87 for holes, against 0.92. Without silica, both were about twice as far off as predicting no change. Against internal photoemission, the conduction edges of insulators other than silica lay 0.5 eV too low on silicon, on average, and 0.5 eV too high on germanium. Barriers for holes were 0.7 eV too high on average, and Al₂O₃'s and HfO₂'s on silicon 0.9 to 2.3 eV too high. Nine of the alloy channels weren't compared, SiGe among them. The channel's gap, which the barrier for electrons subtracts, is unchecked, as are the density, the permittivity and the bonds.", "properties": {}}, "caveats": ["The potential feels no long-range field, and it sets where the ions near the interface end up, and so the interface's dipole. Melting eight pairs again in r²SCAN moved their mean barriers by up to 0.7 eV, and the standard errors leave that out.", "A stack has a gap if r²SCAN gives it over 0.3 eV at its one k-point. The others are averaged in, and the mean is unsound if they are the majority.", "By our own rule, a cell is partly crystallised if its cations' strongest Bragg peak is over half a perfect crystal's. Glassy ones have 0.15 to 0.4 of it, and some lie between.", "The hybrid's gaps of these glasses can miss those of real films by about 2 eV either way. Silica's is 9.9 eV against a measured 8.9 (Afanas'ev and Stesmans, 2000)."], "this_stack": {"electron_barrier_ev": 0.476, "hole_barrier_ev": 3.367, "r2scan_gap_at_one_k_point_ev": 0.447}, "mean_of_all_stacks": {"electron_barrier_ev": 0.695, "hole_barrier_ev": 3.148, "percent_with_a_gap": 100.0}, "partly_crystallised": false, "strongest_bragg_peak_of_the_cations": 0.214, "mean_atom_of_the_channel_faces": {"bonds_to_insulator_anions": 2.062, "bonds_to_insulator_cations": 0.0, "bonds_along_the_face": 0.0, "share_with_under_four_bonds": 0.0}, "largest_force_left_ev_angstrom": 0.1, "quench_ps": 13.8, "structure_from_learned_potential": {"lattice_angstrom": [[11.229, 0.0, 0.0], [0.0, 11.229, 0.0], [0.0, 0.0, 31.202]], "sites_fractional": [["Ge", 0.9851, 0.9792, 0.4495], ["Ge", 0.2631, 0.2699, 0.4486], ["Ge", 0.9788, 0.4767, 0.4507], ["Ge", 0.271, 0.7726, 0.4417], ["Ge", 0.4785, 0.9821, 0.4511], ["Ge", 0.7727, 0.2562, 0.4553], ["Ge", 0.473, 0.4786, 0.4504], ["Ge", 0.7678, 0.7703, 0.4484], ["Ge", 0.3716, 0.1244, 0.4052], ["Ge", 0.3738, 0.6186, 0.4019], ["Ge", 0.8731, 0.1208, 0.4053], ["Ge", 0.8706, 0.6199, 0.4054], ["Si", 0.1242, 0.3786, 0.4042], ["Si", 0.126, 0.8819, 0.4017], ["Si", 0.6274, 0.371, 0.41], ["Si", 0.6262, 0.8815, 0.4055], ["Si", 0.2492, 0.0028, 0.3595], ["Si", 0.2454, 0.4985, 0.3594], ["Si", 0.7475, 0.0006, 0.3605], ["Si", 0.7447, 0.4955, 0.3622], ["Ge", 0.0006, 0.2492, 0.3612], ["Ge", 0.0004, 0.7482, 0.3611], ["Ge", 0.5039, 0.2504, 0.3624], ["Ge", 0.5041, 0.7512, 0.361], ["Ge", 0.1264, 0.1236, 0.3149], ["Ge", 0.3736, 0.3764, 0.3149], ["Ge", 0.1264, 0.6236, 0.3149], ["Ge", 0.3736, 0.8764, 0.3149], ["Ge", 0.6264, 0.1236, 0.3149], ["Ge", 0.8736, 0.3764, 0.3149], ["Ge", 0.6264, 0.6236, 0.3149], ["Ge", 0.8736, 0.8764, 0.3149], ["Ge", 0.0014, 0.9986, 0.2689], ["Ge", 0.2486, 0.2514, 0.2689], ["Ge", 0.0014, 0.4986, 0.2689], ["Ge", 0.2486, 0.7514, 0.2689], ["Ge", 0.5014, 0.9986, 0.2689], ["Ge", 0.7486, 0.2514, 0.2689], ["Ge", 0.5014, 0.4986, 0.2689], ["Ge", 0.7486, 0.7514, 0.2689], ["Ge", 0.3736, 0.1236, 0.2239], ["Ge", 0.3736, 0.6236, 0.2239], ["Ge", 0.8736, 0.1236, 0.2239], ["Ge", 0.8736, 0.6236, 0.2239], ["Si", 0.1264, 0.3764, 0.2239], ["Si", 0.1264, 0.8764, 0.2239], ["Si", 0.6264, 0.3764, 0.2239], ["Si", 0.6264, 0.8764, 0.2239], ["Si", 0.2486, 0.9986, 0.1799], ["Si", 0.2486, 0.4986, 0.1799], ["Si", 0.7486, 0.9986, 0.1799], ["Si", 0.7486, 0.4986, 0.1799], ["Ge", 0.0014, 0.2514, 0.1799], ["Ge", 0.0014, 0.7514, 0.1799], ["Ge", 0.5014, 0.2514, 0.1799], ["Ge", 0.5014, 0.7514, 0.1799], ["Ge", 0.1264, 0.1236, 0.135], ["Ge", 0.3736, 0.3764, 0.135], ["Ge", 0.1264, 0.6236, 0.135], ["Ge", 0.3736, 0.8764, 0.135], ["Ge", 0.6264, 0.1236, 0.135], ["Ge", 0.8736, 0.3764, 0.135], ["Ge", 0.6264, 0.6236, 0.135], ["Ge", 0.8736, 0.8764, 0.135], ["Ge", 0.9982, 0.0006, 0.0896], ["Ge", 0.2459, 0.2607, 0.0872], ["Ge", 0.9976, 0.5021, 0.086], ["Ge", 0.2531, 0.7495, 0.0885], ["Ge", 0.4961, 0.0019, 0.0874], ["Ge", 0.7457, 0.2582, 0.0903], ["Ge", 0.4923, 0.5057, 0.0896], ["Ge", 0.7489, 0.7528, 0.0858], ["Ge", 0.3678, 0.1308, 0.042], ["Ge", 0.3526, 0.6058, 0.0412], ["Ge", 0.8688, 0.1297, 0.0475], ["Ge", 0.8693, 0.6222, 0.0372], ["Si", 0.1334, 0.3942, 0.0396], ["Si", 0.1318, 0.8825, 0.0472], ["Si", 0.6262, 0.3904, 0.0476], ["Si", 0.6204, 0.8796, 0.0421], ["Si", 0.2166, 0.0302, 0.0014], ["Si", 0.1956, 0.5268, 0.9769], ["Si", 0.7253, 0.0326, 0.0046], ["Si", 0.7081, 0.5247, 0.9954], ["Ge", 0.0094, 0.2437, 0.0047], ["Ge", 0.0224, 0.75, 0.0014], ["Ge", 0.5216, 0.2493, 0.0036], ["Ge", 0.4983, 0.7292, 0.0024], ["O", 0.6187, 0.5479, 0.6918], ["Ti", 0.6291, 0.5381, 0.8334], ["O", 0.4717, 0.2107, 0.5723], ["O", 0.4003, 0.8512, 0.8614], ["O", 0.4507, 0.3107, 0.7286], ["O", 0.1655, 0.2096, 0.907], ["O", 0.7508, 0.2133, 0.6007], ["O", 0.7491, 0.8993, 0.7843], ["Ti", 0.7193, 0.3303, 0.6383], ["O", 0.5666, 0.0703, 0.8514], ["O", 0.2011, 0.7142, 0.4866], ["Ti", 0.3634, 0.4735, 0.8918], ["O", 0.0243, 0.3894, 0.7131], ["Ti", 0.8308, 0.1474, 0.5556], ["O", 0.1963, 0.2095, 0.7307], ["O", 0.9714, 0.274, 0.8589], ["O", 0.2008, 0.4083, 0.8752], ["Ti", 0.6735, 0.1982, 0.8371], ["Ti", 0.9969, 0.9018, 0.5781], ["Ti", 0.1119, 0.1383, 0.5379], ["O", 0.7963, 0.8425, 0.701], ["Ti", 0.7814, 0.2503, 0.7458], ["Ti", 0.3452, 0.0106, 0.6511], ["O", 0.5437, 0.4912, 0.8855], ["O", 0.6052, 0.6959, 0.833], ["O", 0.4229, 0.6152, 0.6231], ["O", 0.0324, 0.0313, 0.4983], ["O", 0.8737, 0.5991, 0.7046], ["O", 0.1122, 0.6448, 0.8541], ["O", 0.8183, 0.0961, 0.7266], ["O", 0.512, 0.3264, 0.9528], ["Ti", 0.3403, 0.269, 0.6044], ["O", 0.5775, 0.3994, 0.6284], ["O", 0.9656, 0.2163, 0.7774], ["O", 0.0167, 0.9076, 0.7227], ["O", 0.3273, 0.5968, 0.8576], ["O", 0.1384, 0.1084, 0.8365], ["O", 0.3673, 0.137, 0.7976], ["O", 0.1448, 0.6625, 0.9802], ["Ti", 0.5942, 0.6575, 0.5312], ["Ti", 0.6331, 0.797, 0.7868], ["O", 0.7094, 0.718, 0.4969], ["Ti", 0.9759, 0.1002, 0.8261], ["O", 0.1941, 0.2028, 0.4914], ["O", 0.6707, 0.2053, 0.9036], ["O", 0.397, 0.041, 0.7163], ["O", 0.1069, 0.12, 0.9938], ["Ti", 0.3548, 0.1858, 0.7399], ["O", 0.6287, 0.134, 0.9888], ["O", 0.6228, 0.9822, 0.5917], ["Ti", 0.0581, 0.8195, 0.7742], ["Ti", 0.1626, 0.0474, 0.8945], ["O", 0.1193, 0.0006, 0.5736], ["O", 0.5092, 0.5579, 0.4969], ["Ti", 0.8638, 0.5731, 0.7647], ["O", 0.9577, 0.268, 0.9512], ["O", 0.2037, 0.337, 0.8016], ["O", 0.5202, 0.7784, 0.561], ["O", 0.6167, 0.6318, 0.983], ["Ti", 0.886, 0.9043, 0.9141], ["O", 0.418, 0.7807, 0.9556], ["O", 0.2064, 0.947, 0.6658], ["O", 0.9747, 0.216, 0.5527], ["Ti", 0.4303, 0.0112, 0.8306], ["O", 0.37, 0.3716, 0.4699], ["O", 0.7177, 0.2989, 0.6972], ["Ti", 0.8837, 0.3927, 0.8342], ["Ti", 0.9464, 0.6384, 0.8551], ["O", 0.7408, 0.933, 0.8855], ["O", 0.9455, 0.4801, 0.8826], ["O", 0.5121, 0.0365, 0.5025], ["O", 0.1904, 0.8373, 0.8074], ["Ti", 0.0424, 0.347, 0.9109], ["O", 0.4996, 0.9136, 0.7856], ["O", 0.3836, 0.5427, 0.7142], ["Ti", 0.1061, 0.8239, 0.6767], ["O", 0.2019, 0.8559, 0.8964], ["O", 0.962, 0.844, 0.9614], ["O", 0.1049, 0.7158, 0.7299], ["O", 0.207, 0.6121, 0.57], ["O", 0.0879, 0.5363, 0.6423], ["O", 0.2981, 0.4173, 0.6219], ["O", 0.7486, 0.1826, 0.5046], ["Ti", 0.6292, 0.3657, 0.9155], ["O", 0.3337, 0.7903, 0.7402], ["O", 0.8195, 0.4076, 0.7713], ["O", 0.3972, 0.3145, 0.8676], ["Ti", 0.2528, 0.5708, 0.6222], ["Ti", 0.8554, 0.95, 0.7406], ["Ti", 0.4527, 0.8843, 0.7263], ["Ti", 0.5696, 0.5664, 0.629], ["O", 0.3823, 0.8631, 0.4653], ["O", 0.6465, 0.5755, 0.576], ["O", 0.0129, 0.4758, 0.8007], ["O", 0.2318, 0.5724, 0.7768], ["O", 0.0077, 0.8287, 0.6331], ["O", 0.4621, 0.8874, 0.6649], ["O", 0.7303, 0.6616, 0.7607], ["Ti", 0.1708, 0.5056, 0.8219], ["Ti", 0.5461, 0.8535, 0.6111], ["O", 0.654, 0.2255, 0.7797], ["O", 0.03, 0.5327, 0.4996], ["O", 0.5542, 0.4897, 0.7855], ["O", 0.7132, 0.3663, 0.8516], ["O", 0.7762, 0.9957, 0.9573], ["O", 0.0078, 0.7693, 0.5445], ["Ti", 0.5138, 0.4629, 0.7286], ["O", 0.8745, 0.3706, 0.4694], ["O", 0.643, 0.7336, 0.6426], ["O", 0.9666, 0.9627, 0.7951], ["O", 0.9926, 0.0111, 0.8879], ["Ti", 0.3749, 0.8997, 0.9208], ["Ti", 0.1066, 0.6542, 0.5267], ["Ti", 0.7152, 0.7049, 0.6969], ["O", 0.8813, 0.8678, 0.4651], ["O", 0.5816, 0.7806, 0.7279], ["Ti", 0.2504, 0.7616, 0.8539], ["O", 0.5109, 0.9843, 0.9308], ["O", 0.3151, 0.5108, 0.9466], ["O", 0.3231, 0.0611, 0.8753], ["Ti", 0.2659, 0.6535, 0.7242], ["O", 0.9004, 0.7571, 0.8864], ["O", 0.848, 0.4287, 0.636], ["Ti", 0.9649, 0.4868, 0.6703], ["Ti", 0.0895, 0.3048, 0.7566], ["O", 0.7304, 0.4436, 0.9522], ["O", 0.2314, 0.6986, 0.6667], ["O", 0.2193, 0.216, 0.5756], ["Ti", 0.6519, 0.0397, 0.9138], ["O", 0.9507, 0.7063, 0.7947], ["Ti", 0.2583, 0.2506, 0.8523], ["O", 0.0949, 0.4537, 0.9506], ["O", 0.3986, 0.9744, 0.5946], ["O", 0.2578, 0.996, 0.9529], ["Ti", 0.5051, 0.0613, 0.56], ["O", 0.3468, 0.172, 0.6522], ["O", 0.8651, 0.9937, 0.5696], ["O", 0.8042, 0.5624, 0.8295], ["O", 0.8098, 0.1283, 0.8344]]}, "structure_after_r2scan": {"lattice_angstrom": [[11.229, 0.0, 0.0], [0.0, 11.229, 0.0], [0.0, 0.0, 31.202]], "sites_fractional": [["Ge", 0.9847, 0.9771, 0.4454], ["Ge", 0.2672, 0.2662, 0.4493], ["Ge", 0.9836, 0.473, 0.4488], ["Ge", 0.2716, 0.7708, 0.4424], ["Ge", 0.4822, 0.9779, 0.4512], ["Ge", 0.7777, 0.2552, 0.4536], ["Ge", 0.4759, 0.4766, 0.4483], ["Ge", 0.7725, 0.7692, 0.4486], ["Ge", 0.3738, 0.1212, 0.406], ["Ge", 0.3733, 0.6179, 0.4021], ["Ge", 0.8733, 0.1201, 0.4031], ["Ge", 0.8736, 0.6188, 0.4057], ["Si", 0.1279, 0.3736, 0.4046], ["Si", 0.1288, 0.8784, 0.4014], ["Si", 0.6299, 0.3693, 0.4098], ["Si", 0.6292, 0.8785, 0.4062], ["Si", 0.2501, 0.0021, 0.3592], ["Si", 0.2456, 0.4974, 0.3591], ["Si", 0.7466, 0.9991, 0.3596], ["Si", 0.746, 0.4955, 0.3618], ["Ge", 0.0021, 0.2495, 0.3601], ["Ge", 0.0012, 0.7479, 0.3603], ["Ge", 0.5041, 0.2497, 0.3621], ["Ge", 0.5041, 0.7512, 0.3609], ["Ge", 0.1264, 0.1236, 0.3149], ["Ge", 0.3736, 0.3764, 0.3149], ["Ge", 0.1264, 0.6236, 0.3149], ["Ge", 0.3736, 0.8764, 0.3149], ["Ge", 0.6264, 0.1236, 0.3149], ["Ge", 0.8736, 0.3764, 0.3149], ["Ge", 0.6264, 0.6236, 0.3149], ["Ge", 0.8736, 0.8764, 0.3149], ["Ge", 0.0014, 0.9986, 0.2689], ["Ge", 0.2486, 0.2514, 0.2689], ["Ge", 0.0014, 0.4986, 0.2689], ["Ge", 0.2486, 0.7514, 0.2689], ["Ge", 0.5014, 0.9986, 0.2689], ["Ge", 0.7486, 0.2514, 0.2689], ["Ge", 0.5014, 0.4986, 0.2689], ["Ge", 0.7486, 0.7514, 0.2689], ["Ge", 0.3736, 0.1236, 0.2239], ["Ge", 0.3736, 0.6236, 0.2239], ["Ge", 0.8736, 0.1236, 0.2239], ["Ge", 0.8736, 0.6236, 0.2239], ["Si", 0.1264, 0.3764, 0.2239], ["Si", 0.1264, 0.8764, 0.2239], ["Si", 0.6264, 0.3764, 0.2239], ["Si", 0.6264, 0.8764, 0.2239], ["Si", 0.2486, 0.9986, 0.1799], ["Si", 0.2486, 0.4986, 0.1799], ["Si", 0.7486, 0.9986, 0.1799], ["Si", 0.7486, 0.4986, 0.1799], ["Ge", 0.0014, 0.2514, 0.1799], ["Ge", 0.0014, 0.7514, 0.1799], ["Ge", 0.5014, 0.2514, 0.1799], ["Ge", 0.5014, 0.7514, 0.1799], ["Ge", 0.1264, 0.1236, 0.135], ["Ge", 0.3736, 0.3764, 0.135], ["Ge", 0.1264, 0.6236, 0.135], ["Ge", 0.3736, 0.8764, 0.135], ["Ge", 0.6264, 0.1236, 0.135], ["Ge", 0.8736, 0.3764, 0.135], ["Ge", 0.6264, 0.6236, 0.135], ["Ge", 0.8736, 0.8764, 0.135], ["Ge", 0.0026, 0.9966, 0.0899], ["Ge", 0.2488, 0.2569, 0.0872], ["Ge", 0.9988, 0.4997, 0.0861], ["Ge", 0.2554, 0.7469, 0.0884], ["Ge", 0.4978, 0.9996, 0.0881], ["Ge", 0.7489, 0.2545, 0.0908], ["Ge", 0.4937, 0.5031, 0.089], ["Ge", 0.751, 0.7489, 0.0865], ["Ge", 0.3709, 0.1255, 0.0411], ["Ge", 0.3539, 0.6037, 0.0394], ["Ge", 0.8711, 0.1234, 0.0479], ["Ge", 0.8704, 0.6197, 0.0362], ["Si", 0.132, 0.3869, 0.0399], ["Si", 0.1347, 0.8785, 0.0459], ["Si", 0.6278, 0.3837, 0.0474], ["Si", 0.6209, 0.8743, 0.0433], ["Si", 0.2192, 0.0267, 0.0002], ["Si", 0.2005, 0.5175, 0.9803], ["Si", 0.7293, 0.0215, 0.0069], ["Si", 0.7075, 0.5193, 0.9961], ["Ge", 0.0097, 0.2359, 0.005], ["Ge", 0.0261, 0.7453, 0.0006], ["Ge", 0.5278, 0.2392, 0.0038], ["Ge", 0.5014, 0.727, 0.0031], ["O", 0.621, 0.5298, 0.6928], ["Ti", 0.6254, 0.5288, 0.8341], ["O", 0.4799, 0.1951, 0.5763], ["O", 0.4005, 0.8434, 0.8607], ["O", 0.4658, 0.2983, 0.7238], ["O", 0.1633, 0.2035, 0.9066], ["O", 0.7668, 0.1952, 0.5993], ["O", 0.7519, 0.8797, 0.7869], ["Ti", 0.7425, 0.3105, 0.6382], ["O", 0.5621, 0.0699, 0.8438], ["O", 0.2031, 0.7182, 0.4891], ["Ti", 0.3601, 0.466, 0.8923], ["O", 0.0375, 0.3825, 0.7159], ["Ti", 0.8464, 0.1372, 0.5522], ["O", 0.2116, 0.1958, 0.7263], ["O", 0.973, 0.2709, 0.8578], ["O", 0.1944, 0.4057, 0.876], ["Ti", 0.6694, 0.193, 0.8335], ["Ti", 0.9986, 0.8843, 0.5762], ["Ti", 0.1209, 0.122, 0.5355], ["O", 0.8012, 0.8208, 0.7031], ["Ti", 0.7955, 0.2307, 0.7491], ["Ti", 0.3555, 0.9906, 0.6505], ["O", 0.5398, 0.482, 0.8859], ["O", 0.6007, 0.6864, 0.8341], ["O", 0.4327, 0.5883, 0.6229], ["O", 0.037, 0.0438, 0.4917], ["O", 0.8762, 0.5796, 0.7065], ["O", 0.1096, 0.6461, 0.8556], ["O", 0.8053, 0.0716, 0.7304], ["O", 0.5134, 0.3128, 0.9522], ["Ti", 0.3441, 0.2461, 0.6069], ["O", 0.6, 0.3792, 0.6302], ["O", 0.977, 0.1925, 0.772], ["O", 0.0202, 0.8966, 0.7225], ["O", 0.3231, 0.59, 0.8578], ["O", 0.139, 0.1081, 0.834], ["O", 0.378, 0.1148, 0.7861], ["O", 0.1434, 0.6521, 0.9794], ["Ti", 0.6033, 0.6443, 0.5304], ["Ti", 0.6335, 0.7797, 0.787], ["O", 0.7166, 0.7121, 0.4974], ["Ti", 0.9777, 0.0904, 0.8247], ["O", 0.2155, 0.2027, 0.4967], ["O", 0.6713, 0.1997, 0.901], ["O", 0.4221, 0.0176, 0.7113], ["O", 0.11, 0.116, 0.9915], ["Ti", 0.371, 0.1691, 0.7281], ["O", 0.6366, 0.1231, 0.986], ["O", 0.6283, 0.9639, 0.5938], ["Ti", 0.0624, 0.807, 0.7732], ["Ti", 0.1672, 0.0388, 0.8932], ["O", 0.1247, 0.9717, 0.5658], ["O", 0.5143, 0.5533, 0.4956], ["Ti", 0.8687, 0.5597, 0.7671], ["O", 0.9529, 0.2617, 0.9518], ["O", 0.1949, 0.3339, 0.8012], ["O", 0.5242, 0.7609, 0.5612], ["O", 0.6158, 0.6253, 0.9832], ["Ti", 0.8909, 0.9002, 0.9133], ["O", 0.4247, 0.7798, 0.955], ["O", 0.2134, 0.9353, 0.6652], ["O", 0.9901, 0.2058, 0.5532], ["Ti", 0.4284, 0.005, 0.8248], ["O", 0.3739, 0.3706, 0.4686], ["O", 0.7615, 0.2816, 0.6971], ["Ti", 0.8778, 0.3883, 0.8377], ["Ti", 0.9446, 0.6311, 0.8559], ["O", 0.749, 0.9508, 0.8854], ["O", 0.94, 0.4764, 0.8867], ["O", 0.5194, 0.027, 0.5037], ["O", 0.1949, 0.8303, 0.8063], ["Ti", 0.0388, 0.3437, 0.9127], ["O", 0.502, 0.8936, 0.7838], ["O", 0.379, 0.5259, 0.7135], ["Ti", 0.1093, 0.8138, 0.676], ["O", 0.2021, 0.8577, 0.8951], ["O", 0.9751, 0.8374, 0.9577], ["O", 0.103, 0.7029, 0.7275], ["O", 0.2169, 0.5954, 0.5706], ["O", 0.0958, 0.5229, 0.6447], ["O", 0.2983, 0.3959, 0.6215], ["O", 0.7613, 0.1776, 0.503], ["Ti", 0.6281, 0.3599, 0.9159], ["O", 0.331, 0.7758, 0.7389], ["O", 0.8335, 0.3914, 0.7756], ["O", 0.3893, 0.3091, 0.8662], ["Ti", 0.2614, 0.5533, 0.6223], ["Ti", 0.8559, 0.9302, 0.7431], ["Ti", 0.4579, 0.8602, 0.7248], ["Ti", 0.5818, 0.5451, 0.6276], ["O", 0.3842, 0.8607, 0.4653], ["O", 0.6559, 0.5569, 0.5748], ["O", 0.0055, 0.4879, 0.8076], ["O", 0.2277, 0.5689, 0.7775], ["O", 0.0104, 0.8205, 0.633], ["O", 0.46, 0.8553, 0.6625], ["O", 0.7308, 0.6429, 0.7616], ["Ti", 0.1674, 0.5052, 0.8232], ["Ti", 0.554, 0.8315, 0.6111], ["O", 0.6524, 0.2314, 0.7772], ["O", 0.0443, 0.5235, 0.4976], ["O", 0.5494, 0.4807, 0.7865], ["O", 0.7094, 0.3624, 0.852], ["O", 0.7817, 0.9777, 0.9601], ["O", 0.0055, 0.7451, 0.5466], ["Ti", 0.5136, 0.4531, 0.729], ["O", 0.8804, 0.3674, 0.4685], ["O", 0.6524, 0.7113, 0.6426], ["O", 0.9705, 0.95, 0.7954], ["O", 0.9965, 0.0066, 0.8853], ["Ti", 0.3808, 0.8961, 0.9197], ["Ti", 0.115, 0.6417, 0.5271], ["Ti", 0.7214, 0.6837, 0.6978], ["O", 0.8846, 0.8684, 0.466], ["O", 0.584, 0.7572, 0.7273], ["Ti", 0.2527, 0.7583, 0.8538], ["O", 0.513, 0.9854, 0.9267], ["O", 0.3167, 0.5002, 0.9471], ["O", 0.3207, 0.0575, 0.8705], ["Ti", 0.2636, 0.6394, 0.7226], ["O", 0.8921, 0.7547, 0.8845], ["O", 0.8639, 0.4165, 0.6338], ["Ti", 0.973, 0.4723, 0.6718], ["Ti", 0.1036, 0.2821, 0.7541], ["O", 0.7283, 0.4389, 0.9522], ["O", 0.2359, 0.6871, 0.6649], ["O", 0.2275, 0.1779, 0.5812], ["Ti", 0.6607, 0.0423, 0.9195], ["O", 0.9489, 0.7017, 0.7934], ["Ti", 0.2457, 0.2506, 0.8537], ["O", 0.1019, 0.4403, 0.9524], ["O", 0.4032, 0.96, 0.5938], ["O", 0.2641, 0.995, 0.9514], ["Ti", 0.5129, 0.0465, 0.5613], ["O", 0.3587, 0.1566, 0.6577], ["O", 0.8716, 0.9802, 0.5645], ["O", 0.8, 0.5574, 0.831], ["O", 0.8118, 0.1348, 0.8257]]}, "definitions": "The barrier for holes is the channel's valence edge less the insulator's, and that for electrons is the insulator's conduction edge less the channel's. By our own rule, the glass's valence edge passes over one filled level for every 20 anions, which in oxides usually puts it 0.2 to 0.7 eV under the highest, and with nitrogen can put it further. Its conduction edge passes over up to as many empty levels that are spread over fewer than ten atoms.", "run_times": ["r²SCAN and HSE06 on the channel's crystal in our DFT code (8 atoms): 227 s on 16 vCPUs (AMD EPYC).", "melt, quench and vibrations of the glass with PET-MAD, 6 runs (105 atoms): 1,273 to 3,228 s each on 4 vCPUs (AMD EPYC, Intel Xeon).", "r²SCAN relaxation of the glass in our DFT code, 6 runs (105 atoms): 143 to 1,404 s each on 16 vCPUs (AMD EPYC, Intel Xeon).", "levels of the glass in our DFT code, once with HSE06 and twice with dielectric-dependent PBE0, 6 runs (105 atoms): 282 to 732 s each on 16 vCPUs (AMD EPYC).", "melt and quench of the insulator on the channel with PET-MAD, 10 runs (227 atoms): 776 to 1,218 s each on 16 vCPUs (AMD EPYC, Intel Xeon).", "r²SCAN relaxation of the stack in our DFT code, 10 runs (227 atoms): 209 to 519 s each on 16 vCPUs (AMD EPYC, Intel Xeon)."]}